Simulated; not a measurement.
{"formula": "YbAuIn", "space_group": "P-62m", "property": "plasma frequency and Fermi velocity", "method": {"name": "r²SCAN", "program": "The DFT code and BoltzTraP2 26.3.1", "known_error": "In our tests on 28 metals, its plasma frequencies missed the measured ones by 13% in the median and were mostly too high, most of all in the magnets Fe and FeSn, at 1.7 and 2.6 times the measured."}, "notes": ["BoltzTraP2 interpolated the bands from 561 irreducible k-points. The sums over the Fermi surface are at 300 K, without spin–orbit coupling. The plasma frequency is Drude's, unscreened. All electrons are taken to have one mean free path λ, which isn't calculated. Correlations that make electrons heavier are left out.", "The remaining notes are on the crystal's structure and ground state.", "r²SCAN binds trivalent Yb too weakly, by about 0.6 eV for each Yb atom beyond its usual error, and divalent YbCl₂ by 0.4, in our tests against measurement. It also puts Yb's filled 4f levels too high, which narrows the gap of a compound of divalent Yb or closes it."], "caution": "The crystal's structure or ground state is in some doubt; see the notes after the results.", "values": {"plasma_frequency_eV": 3.49, "rms_fermi_velocity_1e5_m_per_s": 3.31, "resistivity_times_mean_free_path_1e-16_ohm_m2": 15.2, "lowest_plasma_frequency_eV": 3.02, "highest_plasma_frequency_eV": 4.28, "resistivity_times_mean_free_path_along_best_axis_1e-16_ohm_m2": 10.8, "resistivity_times_mean_free_path_along_worst_axis_1e-16_ohm_m2": 19.1}, "structure": {"cell": {"a": 7.733, "c": 3.998}, "sites": [["Yb", "3f", 0.4061, 0, 0], ["Au", "1a", 0, 0, 0], ["Au", "2d", "1/3", "2/3", 0.5], ["In", "3g", 0.7397, 0, 0.5]], "relaxed_in": "r²SCAN", "starting_structure": "a measured one from the Crystallography Open Database"}, "ground_state": {"method": "r²SCAN", "program": "dft", "energy_above_hull_meV_per_atom": 0, "magnetic_order": "none"}, "notes_on_the_results": {"notes": ["The plasma frequency is 3.02 eV in the ab plane and 4.28 along c, with a root mean square of 3.49. On their own k-mesh, these sums have 0.98 states per eV and atom at the Fermi level.", "The resistivity times λ is 19.1 × 10⁻¹⁶ Ω m² in the ab plane and 10.8 along c, with a harmonic mean of 15.2.", "The remaining notes are on the crystal's structure and ground state.", "Learned potentials relaxed some other structures of this formula and put them higher, and DFT didn't calculate them, so one may still be lower.", "Spin–orbit coupling takes the ground state's density of states at the Fermi level from 0.95 to 1.69 per eV per atom. So large a change may come from a sharp peak, and is then unreliable."]}, "run_times": {"this_property": ["r²SCAN single point with band energies (9 atoms, 250 k-points, bands at 49 k-points): 57 s on 4 vCPUs (AMD EPYC).", "r²SCAN single point with band energies, 6 runs (9 atoms, 250 k-points): from 32 s (bands at 108 k-points) to 91 s (bands at 561 k-points) on 16 vCPUs (AMD EPYC), summing to 5.2 min.", "BoltzTraP2, band interpolation and Boltzmann transport, 4 runs (9 atoms, 26 bands): from 11 s (49 irreducible k-points) to 25 s (561 irreducible k-points) on 4 vCPUs (AMD EPYC), summing to 69 s.", "Together these used 92 vCPU-minutes."]}}